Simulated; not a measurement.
{"formula": "Pd3Zn", "space_group": "P6_3/mmc", "property": "plasma frequency and Fermi velocity", "method": {"name": "r²SCAN", "program": "The DFT code and BoltzTraP2 26.3.1", "known_error": "In our tests on 28 metals, its plasma frequencies missed the measured ones by 13% in the median and were mostly too high, most of all in the magnets Fe and FeSn, at 1.7 and 2.6 times the measured."}, "notes": ["BoltzTraP2 interpolated the bands from 12958 irreducible k-points. The sums over the Fermi surface are at 300 K, without spin–orbit coupling. The plasma frequency is Drude's, unscreened. All electrons are taken to have one mean free path λ, which isn't calculated. Correlations that make electrons heavier are left out."], "values": {"plasma_frequency_eV": 4.86, "rms_fermi_velocity_1e5_m_per_s": 3.24, "resistivity_times_mean_free_path_1e-16_ohm_m2": 8.24, "lowest_plasma_frequency_eV": 4.22, "highest_plasma_frequency_eV": 5.15, "resistivity_times_mean_free_path_along_best_axis_1e-16_ohm_m2": 7.8, "resistivity_times_mean_free_path_along_worst_axis_1e-16_ohm_m2": 9.28}, "structure": {"cell": {"a": 5.488, "c": 4.466}, "sites": [["Pd", "6h", 0.8316, 0.6632, 0.25], ["Zn", "2c", "1/3", "2/3", 0.25]], "relaxed_in": "r²SCAN", "starting_structure": "a calculated one from the Materials Project"}, "ground_state": {"method": "r²SCAN", "program": "dft", "energy_above_hull_meV_per_atom": 43, "magnetic_order": "none"}, "notes_on_the_results": {"notes": ["The plasma frequency is 5.15 eV in the ab plane and 4.22 along c, with a root mean square of 4.86. On their own k-mesh, these sums have 1.25 states per eV and atom at the Fermi level.", "The resistivity times λ is 7.80 × 10⁻¹⁶ Ω m² in the ab plane and 9.28 along c, with a harmonic mean of 8.24.", "The remaining notes are on the crystal's structure and ground state.", "Another structure of this formula, one from the Materials Project in space group I4/mmm, lies 20 meV per atom below the crystal."]}, "run_times": {"this_property": ["r²SCAN single point with band energies, 2 runs (8 atoms, 441 k-points): 17 s (bands at 72 k-points) and 24 s (bands at 152 k-points) on 4 vCPUs (Intel Xeon).", "r²SCAN single point with band energies, 27 runs (8 atoms, 441 k-points): from 8 s (bands at 320 k-points) to 34 s (bands at 1,178 k-points) on 16 vCPUs (Intel Xeon), summing to 8.9 min.", "BoltzTraP2, band interpolation and Boltzmann transport, 5 runs (8 atoms): from 11 s (8 bands, 152 irreducible k-points) to 61 s (8 bands, 2,268 irreducible k-points) on 4 vCPUs (AMD EPYC), summing to 2.0 min.", "BoltzTraP2, band interpolation and Boltzmann transport, 2 runs (8 atoms, 8 bands): 3.8 min (6,240 irreducible k-points) and 18 min (12,958 irreducible k-points) on 32 vCPUs (Intel Xeon).", "Together these used 14 vCPU-hours."]}}